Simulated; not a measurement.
{"formula": "SrYAgTe3", "space_group": "P2_1/m", "property": "effective masses", "method": {"name": "r²SCAN+rVV10 without spin–orbit coupling or phonons, as the bare bands' conductivity masses, averaged over each edge's carriers at 300 K", "program": "The DFT code and BoltzTraP2 26.3.1", "known_error": "In our tests against HSE06 with spin–orbit coupling, r²SCAN's mean masses were 8% off for the electrons of 12 semiconductors and 13% off for the holes of nine, which were mostly too light."}, "notes": ["A carrier's mass is the harmonic mean over directions.", "The distance to the next band is the least at one k-point, among the states within 0.1 eV of the edge.", "Spin–orbit coupling on its heavy atoms can change the masses markedly.", "Coordinates of k are in the reciprocal axes of the conventional cell.", "The remaining notes are on the crystal's structure and ground state.", "r²SCAN+rVV10 puts Cu's and Ag's filled d levels too high, so such a compound's gap is typically 0.6 to 1.1 eV too narrow, and can close.", "With spin–orbit coupling a gap in r²SCAN+rVV10 is usually too narrow, so it needn't be nearer the real one than the gap without."], "caution": "The crystal's structure or ground state is in some doubt; see the notes after the results.", "structure": {"cell": {"a": 8.887, "b": 4.399, "c": 9.931, "beta": 104.14}, "sites": [["Ag", "2e", 0.0811, 0.25, 0.082], ["Sr", "2e", 0.1962, 0.25, 0.751], ["Y", "2e", 0.6774, 0.25, 0.6661], ["Te", "2e", 0.0929, 0.25, 0.3694], ["Te", "2e", 0.5668, 0.25, 0.3434], ["Te", "2e", 0.7408, 0.25, 0.9816]], "relaxed_in": "r²SCAN+rVV10", "starting_structure": "a calculated one from the Open Quantum Materials Database"}, "values": {"electron_mass_mₑ": 0.42, "electron_masses_by_direction_mₑ": {"along b": 0.28, "at 3° from a": 0.31, "at 3° from the normal to the ab plane": 3.8}, "electron_density_of_states_mass_mₑ": 0.62, "effective_density_of_conduction_states_at_300_K_per_cm3": 1.2e+19, "conduction_bottom_at": "zone-boundary point k = (0, 0, 0.5)", "distance_to_the_next_conduction_band_eV": 0.36, "hole_mass_mₑ": 0.58, "hole_masses_by_direction_mₑ": {"along b": 0.24, "at 16° from the normal to the bc plane": 1.3, "at 16° from c": 4.5}, "hole_density_of_states_mass_mₑ": 0.98, "effective_density_of_valence_states_at_300_K_per_cm3": 2.4e+19, "valence_top_at": "Γ", "distance_to_the_next_valence_band_eV": 0.07}, "ground_state": {"method": "r²SCAN+rVV10", "program": "dft", "energy_above_hull_meV_per_atom": 0, "magnetic_order": "none"}, "notes_on_the_results": {"notes": ["The remaining notes are on the crystal's structure and ground state.", "The crystal's relaxation moved far from the starting structure."]}, "run_times": {"this_property": ["r²SCAN+rVV10 single point with band energies, 6 runs (12 atoms, 72 k-points): from 9 s (bands at 48 k-points) to 30 s (bands at 320 k-points) on 16 vCPUs, summing to 2.1 min.", "BoltzTraP2, band interpolation and Boltzmann transport (12 atoms, 5 bands, 689 irreducible k-points): 27 s on 4 vCPUs (AMD EPYC).", "Together these used 36 vCPU-minutes."]}}